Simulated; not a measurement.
{"formula": "CoSbTe", "space_group": "P2/m", "property": "magnetic moments under pressure", "method": {"name": "r²SCAN, from cells of slightly less and more volume with the shape and atoms relaxed, at 0 K", "program": "dft", "known_error": "In our tests of r²SCAN on three strongly magnetic metals, the net moment's fall with pressure was within 12% of the measured one in two of them, but three times too small in YFe₂, and in 29 crystals whose d ln m/d ln V was 1 or more, another meta-GGA found no magnetic order in half, and typically differed by a factor of two in the rest."}, "notes": ["The values leave out spin–orbit coupling.", "The remaining notes are on the crystal's structure and ground state.", "r²SCAN can give a metal moments that are too large, or that the real one lacks, and can choose the wrong order."], "values": {"log_moment_slope_with_log_volume": 4.46, "hydrostatic_bulk_modulus_GPa": 95.7}, "structure": {"cell": {"a": 5.298, "b": 3.809, "c": 6.235, "beta": 90.94}, "sites": [["Co", "1a", 0, 0, 0], ["Co", "1h", 0.5, 0.5, 0.5], ["Sb", "2m", 0.2175, 0, 0.6359], ["Te", "2n", 0.2785, 0.5, 0.143]], "relaxed_in": "r²SCAN", "starting_structure": "a calculated one from the Materials Project"}, "ground_state": {"method": "r²SCAN", "program": "dft", "energy_above_hull_meV_per_atom": 42, "magnetic_order": "ferromagnetic"}, "notes_on_the_results": {"notes": ["With 2% less and more volume (steps of 0.02 in ln V), and the shape and atoms relaxed, in the same magnetic order, the pressure changes by +2.01 and −1.82 GPa, which is a bulk modulus of 95.7 GPa. Each 1% of volume changes a by 0.35%, b by 0.34% and c by 0.31%, and the angles too.", "The integral of the spin density's size, which is 0.14 μB per atom, changes by −8.45% when squeezed and by +9.38% when stretched, so d ln m/d ln V is 4.46. The net moment changes by −0.008 and +0.008 μB per formula unit.", "The remaining notes are on the crystal's structure and ground state.", "The crystal lies 42 meV per atom above another structure of this formula, one built by analogy with a form of FeSbTe, in space group P2_1/c."]}, "run_times": {"this_property": ["r²SCAN relaxation in a fixed cell, 7 runs (6 atoms, 672 k-points, spin-polarised): from 22 s (3 steps) to 84 s (4 steps) on 16 vCPUs, summing to 6.2 min."]}}